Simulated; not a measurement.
{"material": "amorphous SiO₂/largely crystalline HfO₂ with an oxide layer of 75% Ti and 25% Tc", "family": "dipole layers between amorphous silica and largely crystalline hafnia", "design": {"dopant": "Tc", "codopant": "Ti", "share": 75}, "added_cations_1e14_per_cm2": {"Tc": 1.81, "Ti": 5.44}, "method": "Learned potentials made this structure. NEP89 quenched the two films, and PET-MAD relaxed them, and then, with every mass set to 25 u, melted the middle of the stack at 5000 K, held it at 3200 K for 4.5 ps, cooled it to 1400 K in 9 ps and then to 100 K, and relaxed it. r²SCAN at 500 eV (PAW, Γ point, dipole correction) then relaxed it for up to 12 steps, towards 0.12 eV/Å. Atoms tagged 0 stayed where the potentials put them, and those tagged 2 moved as one body. The undoped stacks' and crystalline oxides' values were calculated beforehand in the DFT code, with the same PAW files. A threshold shift is the vacuum step of a blank, which is the same stack with a layer of HfO₂, less this stack's. In trials with Tc alone, no chain of bonds joined the silica to the hafnia in 8 of 11 cells. The shift of such a cell is that of two separate faces with the oxide between them, and not of a bonded gate stack.", "check_against_measurements": "This method missed its check: for six elements, differences between mean shifts were 0.32 V off, where 0.25 was allowed and predicting no change gives 0.44. That supports a large change's direction, and not its size. The other quantities are unchecked. No measured shift was compared for Tc. Measured with Ti alone, in other stacks: about +0.25 V for 1 nm of its oxide (Maeng et al., Applied Physics Letters 96, 082905, 2010).", "limits": "There is no silicon channel, gate metal or fixed charge, and the layer was put at the interface by hand. The potentials have no explicit long-range electrostatics. PET-MAD's energies favour large dipoles more than r²SCAN's do, so it probably exaggerates differences between layers. The slab's free faces can set its gap. The melt's height is fixed by an assumed volume for each oxide, which the added thickness mostly repeats.", "note": "This is one small glass. Its step scatters from glass to glass by 0.6 to 1.2 V, depending on the layer, so only the mean of many is a prediction. A state's shares are as the DFT code divides it among the atoms, and another division would give other shares.", "zero_of_the_shifts": "The blank only adds HfO₂ to HfO₂, which should shift nothing, yet its vacuum step lies 0.26 ± 0.05 V from that of the stack with no layer, for an unknown cause. So the zero of these shifts is unsure by about that much, and those from the blank were mostly more negative than the measured ones.", "threshold_shift_of_all_cells_V": {"mean": -0.349, "standard_error": 0.079, "cells": 114, "mean_from_the_stack_with_no_layer": -0.101}, "r2SCAN": {"vacuum_step_hafnia_less_silica_eV": -1.069, "slab_gap_eV": 0.961, "highest_filled_state_shares": {"O": 0.95, "Si": 0.0, "Hf": 0.05, "Ti": 0.0, "Tc": 0.0}, "lowest_empty_state_shares": {"O": 0.48, "Si": 0.0, "Hf": 0.01, "Ti": 0.03, "Tc": 0.48}, "threshold_shift_V": -0.456, "largest_force_left_eV_per_angstrom": 0.459, "dopants": {"Tc": {"effective_coordination_number": 3.92, "oxygen_bond_angstrom": 1.72, "share_of_its_oxygens_on_Si": 0.0, "share_of_its_oxygens_on_Hf": 0.25}, "Ti": {"effective_coordination_number": 4.01, "oxygen_bond_angstrom": 1.835, "share_of_its_oxygens_on_Si": 0.29, "share_of_its_oxygens_on_Hf": 0.43}}, "Si_O_Si_bridges": 45, "oxygens_on_one_Si": 6, "O_O_bonds": 0}, "structure_from_the_learned_potentials": {"cell_angstrom": [10.5, 10.5, 30.0], "elements": "O Si Si O O O Si O O O O Si O Si Si O Si Si O O O Si Si O O O O O O O O O Si O O O Si Si O O O Si O O O O Si O Si O Si O O O O Si O O Si Si O O Si Si O O Si O Si O O O Hf O O Hf O O Hf O O O Hf Hf Hf O O Hf O O Hf O O Hf O O O Hf O O O O O O Hf Hf O O O O O O O O O O O Hf Hf O O O O O O Hf Hf O O Hf O O Hf Hf Hf O O O O Hf O Hf Hf Hf O O O O O O O O Ti Tc O O O O Tc O O Ti Ti O Ti O O O Ti Ti O", "tags": "110111100111101011111011101101111001010000000011000001100111110010010000122122112221122122111222111111122111211212221221112122122211222221111221111111111111111111111111111", "positions_angstrom": [[1.74, 2.694, 9.588], [1.47, 7.876, 9.478], [0.545, 3.571, 8.975], [0.866, 2.807, 12.045], [10.319, 4.409, 10.127], [8.712, 3.283, 12.029], [4.831, 1.979, 11.737], [4.433, 6.752, 5.388], [5.133, 9.379, 5.884], [8.798, 9.826, 11.04], [4.825, 5.425, 9.585], [9.914, 5.913, 10.59], [9.453, 9.02, 13.474], [8.955, 9.348, 7.025], [5.095, 8.518, 11.641], [5.259, 4.156, 5.444], [8.765, 10.22, 12.634], [5.822, 10.406, 13.68], [10.065, 5.945, 12.191], [4.952, 1.297, 10.286], [1.0, 7.279, 14.17], [8.358, 6.497, 8.278], [2.188, 9.745, 11.673], [4.758, 0.807, 12.838], [3.486, 2.882, 11.67], [4.256, 7.725, 7.826], [8.503, 6.374, 9.92], [5.666, 8.906, 13.116], [6.817, 6.023, 8.202], [5.297, 0.089, 15.197], [1.67, 9.824, 13.202], [6.134, 2.797, 12.143], [5.896, 0.21, 9.581], [9.848, 2.943, 8.001], [9.446, 10.3, 8.239], [9.728, 1.007, 12.851], [4.066, 5.213, 5.822], [2.092, 2.305, 11.106], [5.896, 3.523, 7.854], [5.955, 1.586, 5.929], [10.474, 4.151, 5.711], [6.244, 3.152, 6.308], [1.408, 8.662, 8.062], [2.59, 8.597, 5.821], [10.284, 9.016, 6.099], [8.441, 7.936, 7.599], [7.244, 3.866, 11.688], [9.808, 1.56, 10.291], [6.064, 0.06, 6.542], [7.864, 3.404, 6.122], [1.165, 8.214, 6.529], [2.559, 4.74, 5.374], [1.379, 4.453, 7.878], [7.396, 0.807, 9.53], [2.225, 0.718, 11.097], [1.242, 4.994, 6.326], [0.971, 6.608, 6.357], [2.731, 6.87, 9.604], [9.881, 2.218, 11.798], [8.916, 0.32, 9.717], [5.852, 9.281, 10.392], [7.038, 4.093, 10.102], [9.262, 3.897, 6.786], [3.867, 6.323, 8.615], [1.226, 8.898, 10.696], [5.434, 0.229, 8.042], [4.122, 8.143, 6.227], [0.271, 6.854, 9.6], [6.134, 4.733, 8.916], [9.126, 5.378, 7.428], [7.634, 10.082, 6.385], [3.843, 5.244, 7.421], [8.652, 5.366, 17.212], [5.591, 7.739, 22.809], [5.59, 10.462, 22.615], [2.036, 5.068, 20.424], [9.091, 7.739, 22.807], [7.343, 5.253, 24.57], [9.205, 5.139, 20.489], [9.317, 3.886, 18.587], [9.093, 10.462, 22.616], [0.34, 2.812, 24.62], [9.091, 3.96, 24.197], [5.674, 10.138, 20.459], [5.576, 5.642, 16.776], [3.84, 5.253, 24.57], [9.089, 2.488, 22.807], [3.702, 2.322, 19.202], [3.84, 8.061, 24.622], [7.34, 2.811, 24.625], [9.146, 10.222, 20.492], [0.319, 1.148, 21.027], [0.291, 9.173, 20.352], [9.092, 9.209, 24.199], [0.341, 8.061, 24.622], [0.342, 0.004, 24.573], [5.468, 6.063, 18.935], [0.337, 2.434, 19.37], [2.392, 8.966, 18.54], [1.446, 4.552, 14.39], [4.251, 4.651, 13.534], [3.924, 6.328, 21.032], [2.024, 3.555, 18.901], [0.34, 5.254, 24.57], [2.091, 3.959, 24.197], [7.292, 2.278, 19.28], [5.898, 0.859, 18.942], [1.873, 1.059, 19.061], [7.341, 0.002, 24.572], [3.772, 9.101, 20.67], [3.808, 1.33, 17.332], [9.092, 5.213, 22.613], [10.225, 9.365, 16.06], [2.092, 10.462, 22.615], [5.591, 5.213, 22.614], [5.591, 2.488, 22.81], [7.328, 1.11, 20.982], [5.591, 3.96, 24.197], [7.34, 6.624, 23.097], [3.082, 2.076, 14.835], [8.461, 9.207, 18.326], [1.034, 7.016, 16.784], [2.091, 2.487, 22.807], [2.4, 6.383, 18.941], [3.841, 2.812, 24.623], [3.84, 1.373, 23.098], [3.977, 7.504, 19.446], [7.341, 8.061, 24.624], [2.09, 5.213, 22.614], [2.091, 9.209, 24.198], [3.933, 4.528, 16.27], [0.358, 6.276, 21.009], [0.34, 6.623, 23.096], [5.592, 9.209, 24.199], [0.339, 1.373, 23.097], [2.09, 7.739, 22.806], [3.841, 0.003, 24.573], [7.046, 4.313, 16.862], [7.446, 3.826, 20.589], [1.976, 10.19, 20.501], [7.234, 6.86, 17.352], [7.34, 1.373, 23.099], [3.84, 6.624, 23.096], [5.561, 4.775, 20.524], [7.462, 8.98, 15.706], [3.958, 7.345, 17.019], [7.512, 8.995, 20.601], [7.366, 0.233, 13.288], [7.056, 5.141, 12.64], [5.133, 6.93, 11.769], [5.692, 8.58, 19.038], [5.508, 3.349, 18.994], [0.56, 8.958, 14.32], [2.335, 8.015, 17.066], [5.776, 6.414, 14.954], [9.493, 5.551, 15.394], [3.889, 1.119, 20.848], [0.292, 3.817, 20.767], [8.593, 9.743, 16.656], [8.962, 6.467, 18.977], [2.379, 9.359, 15.844], [5.528, 5.901, 13.259], [3.151, 3.933, 14.781], [9.12, 1.25, 19.082], [3.63, 0.658, 15.78], [3.749, 3.851, 20.704], [3.581, 9.011, 11.542], [7.246, 6.374, 20.863], [0.118, 5.671, 13.987], [7.256, 7.477, 19.275], [8.348, 0.901, 16.499]]}, "structure_after_r2SCAN": {"cell_angstrom": [10.5, 10.5, 30.0], "elements": "O Si Si O O O Si O O O O Si O Si Si O Si Si O O O Si Si O O O O O O O O O Si O O O Si Si O O O Si O O O O Si O Si O Si O O O O Si O O Si Si O O Si Si O O Si O Si O O O Hf O O Hf O O Hf O O O Hf Hf Hf O O Hf O O Hf O O Hf O O O Hf O O O O O O Hf Hf O O O O O O O O O O O Hf Hf O O O O O O Hf Hf O O Hf O O Hf Hf Hf O O O O Hf O Hf Hf Hf O O O O O O O O Ti Tc O O O O Tc O O Ti Ti O Ti O O O Ti Ti O", "tags": "110111100111101011111011101101111001010000000011000001100111110010010000122122112221122122111222111111122111211212221221112122122211222221111221111111111111111111111111111", "positions_angstrom": [[1.729, 2.684, 9.58], [1.475, 7.876, 9.461], [0.545, 3.571, 8.975], [0.906, 2.647, 12.077], [10.351, 4.412, 10.159], [8.717, 3.154, 11.999], [4.833, 2.163, 11.691], [4.433, 6.752, 5.388], [5.133, 9.379, 5.884], [8.715, 9.798, 10.912], [4.824, 5.424, 9.591], [9.956, 5.942, 10.559], [9.264, 8.947, 13.357], [8.955, 9.348, 7.025], [5.13, 8.673, 11.642], [5.259, 4.156, 5.444], [8.649, 10.169, 12.491], [5.768, 10.565, 13.591], [10.225, 6.114, 12.138], [5.055, 1.658, 10.177], [0.987, 7.756, 14.316], [8.358, 6.497, 8.278], [2.24, 9.766, 11.577], [4.705, 0.885, 12.673], [3.451, 3.004, 11.657], [4.256, 7.725, 7.826], [8.525, 6.372, 9.92], [5.49, 9.026, 13.211], [6.817, 6.023, 8.202], [5.425, 0.46, 15.105], [1.633, 10.028, 13.052], [6.103, 2.954, 12.245], [5.909, 0.452, 9.556], [9.848, 2.943, 8.001], [9.446, 10.3, 8.239], [9.715, 0.867, 12.816], [4.066, 5.213, 5.822], [2.132, 2.278, 11.076], [5.896, 3.523, 7.854], [5.955, 1.586, 5.929], [10.474, 4.151, 5.711], [6.244, 3.152, 6.308], [1.408, 8.662, 8.062], [2.59, 8.597, 5.821], [10.284, 9.016, 6.099], [8.441, 7.936, 7.599], [7.304, 3.877, 11.683], [9.877, 1.5, 10.284], [6.064, 0.06, 6.542], [7.864, 3.404, 6.122], [1.165, 8.214, 6.529], [2.559, 4.74, 5.374], [1.379, 4.453, 7.878], [7.438, 0.967, 9.456], [2.464, 0.71, 10.94], [1.242, 4.994, 6.326], [0.971, 6.608, 6.357], [2.734, 6.87, 9.609], [9.911, 2.12, 11.797], [8.908, 0.355, 9.661], [5.794, 9.63, 10.501], [7.046, 4.087, 10.103], [9.262, 3.897, 6.786], [3.867, 6.323, 8.615], [1.218, 8.932, 10.653], [5.434, 0.229, 8.042], [4.122, 8.143, 6.227], [0.277, 6.852, 9.517], [6.134, 4.733, 8.916], [9.126, 5.378, 7.428], [7.634, 10.082, 6.385], [3.843, 5.244, 7.421], [8.985, 5.6, 17.168], [5.865, 7.876, 22.718], [5.864, 10.599, 22.525], [2.316, 5.237, 20.347], [9.364, 7.875, 22.717], [7.616, 5.389, 24.48], [9.508, 5.292, 20.395], [9.793, 4.181, 18.451], [9.367, 10.599, 22.525], [0.614, 2.949, 24.53], [9.364, 4.096, 24.106], [5.9, 10.26, 20.397], [5.929, 5.793, 16.677], [4.114, 5.39, 24.48], [9.362, 2.625, 22.717], [4.001, 2.495, 19.174], [4.114, 8.198, 24.532], [7.614, 2.948, 24.535], [9.475, 10.436, 20.405], [0.612, 1.309, 20.931], [0.594, 9.373, 20.155], [9.366, 9.346, 24.108], [0.615, 8.198, 24.531], [0.615, 0.14, 24.482], [5.63, 6.204, 18.767], [0.644, 2.648, 19.27], [2.86, 9.311, 18.446], [1.733, 5.05, 14.256], [4.481, 5.07, 13.307], [4.207, 6.473, 20.929], [2.328, 3.761, 18.844], [0.613, 5.39, 24.48], [2.365, 4.096, 24.106], [7.477, 2.359, 19.107], [5.942, 1.04, 18.911], [2.195, 1.256, 18.974], [7.614, 0.138, 24.482], [4.03, 9.214, 20.637], [4.033, 1.87, 17.154], [9.366, 5.349, 22.522], [10.164, 10.368, 15.697], [2.365, 10.598, 22.525], [5.865, 5.35, 22.524], [5.865, 2.625, 22.719], [7.574, 1.237, 20.84], [5.865, 4.096, 24.107], [7.614, 6.761, 23.006], [3.275, 2.51, 14.597], [8.839, 9.451, 18.083], [1.043, 7.869, 16.878], [2.365, 2.624, 22.717], [2.591, 6.608, 18.889], [4.115, 2.949, 24.533], [4.114, 1.509, 23.008], [4.197, 7.64, 19.351], [7.615, 8.198, 24.534], [2.364, 5.35, 22.523], [2.365, 9.346, 24.107], [4.226, 4.824, 16.091], [0.632, 6.433, 20.919], [0.614, 6.76, 23.006], [5.865, 9.346, 24.108], [0.613, 1.51, 23.007], [2.364, 7.876, 22.715], [4.114, 0.14, 24.483], [7.4, 4.508, 16.796], [7.758, 3.974, 20.351], [2.278, 10.386, 20.437], [7.51, 7.073, 17.292], [7.614, 1.51, 23.008], [4.114, 6.761, 23.006], [5.857, 4.942, 20.397], [7.559, 9.381, 15.691], [3.929, 7.584, 16.651], [7.846, 9.164, 20.396], [7.283, 0.298, 13.066], [7.316, 5.2, 12.588], [5.631, 7.163, 11.589], [5.932, 8.73, 18.956], [5.779, 3.537, 18.859], [0.355, 9.382, 14.132], [2.554, 8.592, 16.901], [6.187, 6.603, 14.874], [9.754, 5.782, 15.336], [4.13, 1.244, 20.815], [0.571, 3.963, 20.717], [8.607, 10.291, 16.6], [9.228, 6.696, 18.938], [2.572, 9.976, 15.788], [5.898, 6.175, 13.162], [3.417, 4.356, 14.589], [9.42, 1.46, 18.983], [3.798, 1.159, 15.647], [4.063, 3.997, 20.632], [3.537, 8.842, 11.562], [7.454, 6.526, 20.755], [0.317, 6.066, 13.932], [7.53, 7.652, 19.207], [7.896, 1.335, 16.877]]}, "run_times": ["melt and quench of 2 cells with the learned potential PET-MAD, 64 runs (171 atoms): 2,274 to 5,690 s each on 4 vCPUs (AMD EPYC, Intel Xeon).", "r²SCAN relaxation, 128 runs (171 atoms): 137 to 883 s each on 16 vCPUs (AMD EPYC, Intel Xeon).", "HSE06 single point, 3 runs (171 atoms): 1,009 to 1,162 s each on 16 vCPUs (AMD EPYC)."]}